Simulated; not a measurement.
{"material": "amorphous SiO₂/largely crystalline HfO₂ with an oxide layer of 75% Te and 25% Ga", "family": "dipole layers between amorphous silica and largely crystalline hafnia", "design": {"dopant": "Ga", "codopant": "Te", "share": 75}, "added_cations_1e14_per_cm2": {"Ga": 1.81, "Te": 5.44}, "method": "Learned potentials made this structure. NEP89 quenched the two films, and PET-MAD relaxed them, and then, with every mass set to 25 u, melted the middle of the stack at 5000 K, held it at 3200 K for 4.5 ps, cooled it to 1400 K in 9 ps and then to 100 K, and relaxed it. r²SCAN at 500 eV (PAW, Γ point, dipole correction) then relaxed it for up to 12 steps, towards 0.12 eV/Å. Atoms tagged 0 stayed where the potentials put them, and those tagged 2 moved as one body. The undoped stacks' and crystalline oxides' values were calculated beforehand in the DFT code, with the same PAW files. A threshold shift is the vacuum step of a blank, which is the same stack with a layer of HfO₂, less this stack's.", "check_against_measurements": "This method missed its check: for six elements, differences between mean shifts were 0.32 V off, where 0.25 was allowed and predicting no change gives 0.44. That supports a large change's direction, and not its size. The other quantities are unchecked. No measured shift was compared for Ga. No measured shift was compared for Te.", "limits": "There is no silicon channel, gate metal or fixed charge, and the layer was put at the interface by hand. The potentials have no explicit long-range electrostatics. PET-MAD's energies favour large dipoles more than r²SCAN's do, so it probably exaggerates differences between layers. The slab's free faces can set its gap. The melt's height is fixed by an assumed volume for each oxide, which the added thickness mostly repeats.", "note": "This is one small glass. Its step scatters from glass to glass by 0.6 to 1.2 V, depending on the layer, so only the mean of many is a prediction. A state's shares are as the DFT code divides it among the atoms, and another division would give other shares.", "zero_of_the_shifts": "The blank only adds HfO₂ to HfO₂, which should shift nothing, yet its vacuum step lies 0.26 ± 0.05 V from that of the stack with no layer, for an unknown cause. So the zero of these shifts is unsure by about that much, and those from the blank were mostly more negative than the measured ones.", "threshold_shift_of_all_cells_V": {"mean": -0.64, "standard_error": 0.068, "cells": 127, "mean_from_the_stack_with_no_layer": -0.374}, "r2SCAN": {"vacuum_step_hafnia_less_silica_eV": -0.865, "slab_gap_eV": 3.67, "highest_filled_state_shares": {"O": 0.95, "Si": 0.0, "Hf": 0.04, "Te": 0.0, "Ga": 0.0}, "lowest_empty_state_shares": {"O": 0.46, "Si": 0.04, "Hf": 0.01, "Te": 0.48, "Ga": 0.01}, "threshold_shift_V": -0.753, "largest_force_left_eV_per_angstrom": 0.094, "dopants": {"Ga": {"effective_coordination_number": 4.38, "oxygen_bond_angstrom": 1.872, "share_of_its_oxygens_on_Si": 0.22, "share_of_its_oxygens_on_Hf": 0.56}, "Te": {"effective_coordination_number": 3.25, "oxygen_bond_angstrom": 1.923, "share_of_its_oxygens_on_Si": 0.42, "share_of_its_oxygens_on_Hf": 0.42}}, "Si_O_Si_bridges": 40, "oxygens_on_one_Si": 16, "O_O_bonds": 0}, "structure_from_the_learned_potentials": {"cell_angstrom": [10.5, 10.5, 30.0], "elements": "O O O O O O Si Si O Si Si O Si Si O O O Si O O O O O Si O Si O O O O O O Si O O Si Si Si O Si O O O O Si O O O Si O O Si Si Si O Si O O O Si O Si O O O Si O O O Si O O O Hf O Hf O O Hf O O O O O Hf Hf O O O O O O Hf O Hf O O O O Hf O O O O O O Hf Hf Hf Hf O O Hf O O O Hf Hf O O O Hf O O O Hf Hf Hf O Hf O O O Hf Hf O O Hf O O O O O Hf Te Te Ga Te O Te O O O O O O O O O O Te O O O O Ga Te", "tags": "01001011010111000000111110000110010111011001010100001110001000111111111121122112221212221211211211112221111212112222212221212222212112111211211111111111111111111111111", "positions_angstrom": [[6.141, 8.973, 7.512], [7.986, 3.474, 10.941], [9.391, 1.949, 9.272], [10.166, 5.298, 6.466], [0.917, 7.765, 10.08], [6.963, 2.756, 8.625], [8.335, 3.202, 9.396], [1.115, 8.211, 16.013], [1.742, 6.793, 5.694], [4.36, 10.372, 10.567], [8.683, 5.002, 7.072], [8.789, 0.326, 11.313], [7.494, 4.695, 11.879], [6.492, 4.049, 14.831], [5.403, 3.307, 6.667], [3.148, 7.397, 7.871], [1.824, 9.548, 8.195], [3.17, 6.574, 6.466], [3.683, 3.306, 8.645], [4.172, 9.455, 9.262], [4.526, 1.367, 10.055], [5.665, 9.882, 11.384], [10.131, 7.56, 12.415], [4.004, 2.857, 10.139], [2.144, 7.291, 15.231], [0.199, 6.823, 6.217], [8.494, 9.266, 6.788], [4.538, 7.1, 5.738], [6.724, 8.22, 5.217], [3.072, 0.034, 11.577], [3.205, 4.708, 13.177], [7.877, 6.436, 6.851], [0.592, 8.653, 8.782], [2.72, 3.332, 11.041], [10.077, 9.801, 9.266], [9.039, 0.417, 9.736], [1.022, 7.248, 11.6], [9.21, 9.497, 15.898], [7.638, 0.006, 9.026], [9.121, 6.646, 13.306], [7.022, 2.524, 15.21], [3.407, 5.007, 6.718], [8.854, 4.558, 8.646], [1.335, 5.628, 11.559], [5.357, 8.448, 6.155], [8.864, 5.381, 12.346], [4.016, 9.436, 6.497], [4.888, 3.995, 15.093], [8.147, 7.855, 6.006], [7.968, 3.675, 6.387], [6.979, 1.038, 6.679], [7.304, 10.127, 7.5], [3.448, 3.692, 14.422], [5.288, 5.269, 10.201], [8.812, 3.219, 19.366], [4.506, 4.257, 7.634], [0.11, 7.644, 7.618], [5.345, 5.358, 8.547], [9.276, 2.581, 13.951], [3.329, 9.028, 7.946], [9.567, 7.525, 5.238], [6.842, 2.643, 7.015], [6.612, 5.78, 10.979], [4.791, 7.236, 13.751], [1.815, 9.405, 16.879], [8.055, 1.62, 14.3], [5.265, 3.706, 10.673], [6.209, 9.551, 14.119], [3.848, 5.791, 10.78], [2.766, 4.882, 11.63], [2.235, 7.999, 12.309], [6.731, 10.182, 17.335], [10.362, 3.579, 24.781], [8.92, 6.089, 16.599], [8.284, 8.158, 16.107], [10.36, 10.269, 23.256], [5.111, 9.151, 22.968], [6.742, 2.61, 20.791], [1.753, 6.388, 20.617], [5.11, 6.429, 22.769], [5.111, 3.9, 22.959], [6.858, 3.58, 24.779], [3.447, 2.53, 20.068], [8.61, 9.154, 22.963], [5.125, 1.357, 20.698], [6.86, 5.018, 23.249], [10.363, 6.385, 24.721], [10.358, 1.136, 24.733], [0.666, 2.014, 18.875], [1.61, 9.15, 22.964], [10.497, 2.602, 21.214], [1.665, 4.562, 19.109], [1.61, 7.677, 24.353], [3.28, 0.106, 21.143], [1.386, 1.16, 20.674], [8.611, 3.904, 22.967], [0.018, 7.706, 20.584], [2.307, 3.909, 15.536], [9.837, 10.139, 17.289], [6.773, 9.314, 19.407], [5.118, 1.178, 22.772], [8.61, 6.432, 22.766], [3.357, 8.825, 24.783], [1.596, 10.195, 19.202], [8.522, 0.232, 15.053], [0.132, 7.381, 17.117], [5.121, 6.552, 20.612], [1.61, 2.43, 24.358], [8.633, 6.784, 20.52], [5.11, 7.678, 24.356], [10.364, 5.276, 20.923], [8.296, 5.742, 18.65], [10.363, 5.016, 23.25], [3.361, 6.383, 24.725], [1.615, 6.427, 22.767], [10.359, 8.827, 24.78], [3.36, 10.264, 23.255], [0.174, 8.679, 18.814], [6.86, 6.386, 24.724], [6.861, 8.828, 24.782], [8.612, 1.184, 22.772], [3.428, 9.093, 19.579], [1.612, 3.897, 22.963], [6.869, 7.77, 20.815], [3.362, 3.577, 24.78], [3.361, 5.015, 23.25], [8.61, 7.682, 24.351], [5.112, 2.432, 24.354], [3.363, 1.135, 24.724], [8.672, 1.661, 20.792], [1.606, 1.177, 22.775], [4.982, 0.015, 19.273], [3.433, 7.808, 21.057], [6.861, 10.27, 23.257], [1.246, 0.874, 17.327], [10.24, 0.08, 21.081], [5.1, 8.014, 19.055], [8.611, 2.431, 24.358], [6.776, 10.495, 21.147], [7.011, 5.289, 21.085], [6.865, 1.137, 24.732], [8.637, 8.375, 19.106], [0.632, 1.833, 15.686], [6.971, 4.17, 19.374], [7.572, 1.342, 17.511], [3.289, 3.579, 18.452], [3.122, 7.959, 13.862], [7.313, 9.887, 12.354], [7.123, 1.151, 13.037], [0.296, 3.586, 14.971], [3.395, 5.298, 21.146], [6.695, 4.258, 13.228], [1.999, 7.619, 19.007], [3.425, 2.122, 13.786], [7.62, 7.339, 13.513], [8.134, 0.585, 19.191], [9.713, 6.186, 14.717], [5.229, 5.133, 19.161], [7.239, 5.175, 15.747], [2.923, 1.952, 17.495], [6.247, 7.824, 14.834], [9.97, 4.281, 16.542], [3.179, 9.851, 14.277], [6.231, 2.555, 18.189], [0.025, 9.005, 15.042], [0.051, 3.754, 19.732], [2.347, 0.624, 13.241]]}, "structure_after_r2SCAN": {"cell_angstrom": [10.5, 10.5, 30.0], "elements": "O O O O O O Si Si O Si Si O Si Si O O O Si O O O O O Si O Si O O O O O O Si O O Si Si Si O Si O O O O Si O O O Si O O Si Si Si O Si O O O Si O Si O O O Si O O O Si O O O Hf O Hf O O Hf O O O O O Hf Hf O O O O O O Hf O Hf O O O O Hf O O O O O O Hf Hf Hf Hf O O Hf O O O Hf Hf O O O Hf O O O Hf Hf Hf O Hf O O O Hf Hf O O Hf O O O O O Hf Te Te Ga Te O Te O O O O O O O O O O Te O O O O Ga Te", "tags": "01001011010111000000111110000110010111011001010100001110001000111111111121122112221212221211211211112221111212112222212221212222212112111211211111111111111111111111111", "positions_angstrom": [[6.141, 8.973, 7.512], [8.007, 3.442, 10.938], [9.391, 1.949, 9.272], [10.166, 5.298, 6.466], [0.949, 7.775, 10.086], [6.963, 2.756, 8.625], [8.34, 3.196, 9.392], [1.244, 8.128, 16.017], [1.742, 6.793, 5.694], [4.431, 10.367, 10.562], [8.683, 5.002, 7.072], [8.803, 0.331, 11.301], [7.56, 4.679, 11.873], [6.608, 4.007, 14.834], [5.403, 3.307, 6.667], [3.148, 7.397, 7.871], [1.824, 9.548, 8.195], [3.17, 6.574, 6.466], [3.683, 3.306, 8.645], [4.172, 9.455, 9.262], [4.508, 1.36, 10.027], [5.805, 9.939, 11.297], [10.186, 7.543, 12.422], [4.017, 2.855, 10.137], [2.26, 7.212, 15.211], [0.199, 6.823, 6.217], [8.494, 9.266, 6.788], [4.538, 7.1, 5.738], [6.724, 8.22, 5.217], [3.21, -0.013, 11.647], [3.299, 4.672, 13.207], [7.877, 6.436, 6.851], [0.592, 8.653, 8.782], [2.758, 3.341, 11.06], [10.077, 9.801, 9.266], [9.041, 0.418, 9.728], [1.085, 7.263, 11.614], [9.341, 9.42, 15.88], [7.638, 0.006, 9.026], [9.198, 6.592, 13.298], [7.177, 2.503, 15.217], [3.407, 5.007, 6.718], [8.854, 4.558, 8.646], [1.419, 5.649, 11.6], [5.357, 8.448, 6.155], [8.946, 5.354, 12.297], [4.016, 9.436, 6.497], [5.008, 3.944, 15.108], [8.147, 7.855, 6.006], [7.968, 3.675, 6.387], [6.979, 1.038, 6.679], [7.304, 10.127, 7.5], [3.569, 3.644, 14.439], [5.332, 5.255, 10.207], [8.898, 3.054, 19.341], [4.506, 4.257, 7.634], [0.11, 7.644, 7.618], [5.345, 5.358, 8.547], [9.425, 2.511, 13.953], [3.329, 9.028, 7.946], [9.567, 7.525, 5.238], [6.842, 2.643, 7.015], [6.672, 5.749, 10.963], [4.896, 7.215, 13.723], [1.969, 9.305, 16.88], [8.189, 1.573, 14.311], [5.297, 3.687, 10.651], [6.302, 9.495, 14.106], [3.916, 5.79, 10.82], [2.835, 4.88, 11.672], [2.29, 8.025, 12.331], [6.795, 10.036, 17.32], [10.439, 3.416, 24.775], [9.035, 6.013, 16.595], [8.409, 8.084, 16.07], [10.437, 10.106, 23.249], [5.187, 8.988, 22.962], [6.828, 2.469, 20.793], [1.832, 6.227, 20.609], [5.187, 6.266, 22.763], [5.188, 3.736, 22.953], [6.935, 3.417, 24.772], [3.557, 2.409, 20.05], [8.687, 8.992, 22.956], [5.21, 1.205, 20.698], [6.937, 4.855, 23.243], [10.44, 6.222, 24.714], [10.435, 0.973, 24.726], [0.762, 1.875, 18.88], [1.686, 8.986, 22.958], [10.568, 2.442, 21.217], [1.749, 4.41, 19.12], [1.686, 7.514, 24.346], [3.364, -0.04, 21.131], [1.464, 1.006, 20.678], [8.688, 3.741, 22.96], [0.101, 7.549, 20.588], [2.426, 3.825, 15.557], [9.951, 10.037, 17.288], [6.85, 9.148, 19.41], [5.195, 1.015, 22.765], [8.687, 6.269, 22.76], [3.434, 8.662, 24.776], [1.682, 10.061, 19.199], [8.646, 0.164, 15.046], [0.243, 7.298, 17.1], [5.204, 6.401, 20.607], [1.687, 2.267, 24.351], [8.719, 6.633, 20.52], [5.186, 7.516, 24.349], [10.438, 5.109, 20.92], [8.397, 5.598, 18.639], [10.439, 4.853, 23.243], [3.438, 6.22, 24.718], [1.692, 6.264, 22.76], [10.435, 8.664, 24.773], [3.437, 10.101, 23.248], [0.258, 8.556, 18.843], [6.936, 6.223, 24.717], [6.938, 8.665, 24.775], [8.688, 1.021, 22.765], [3.506, 8.944, 19.576], [1.689, 3.734, 22.956], [6.956, 7.625, 20.818], [3.438, 3.414, 24.773], [3.438, 4.852, 23.243], [8.686, 7.519, 24.345], [5.189, 2.269, 24.347], [3.44, 0.972, 24.718], [8.744, 1.506, 20.795], [1.683, 1.014, 22.768], [5.072, -0.137, 19.276], [3.503, 7.658, 21.046], [6.937, 10.107, 23.25], [1.361, 0.759, 17.328], [10.318, -0.085, 21.056], [5.181, 7.862, 19.067], [8.688, 2.268, 24.352], [6.862, 10.35, 21.136], [7.104, 5.138, 21.071], [6.942, 0.974, 24.725], [8.72, 8.225, 19.098], [0.746, 1.766, 15.709], [7.07, 4.026, 19.37], [7.618, 1.189, 17.527], [3.376, 3.457, 18.452], [3.229, 7.935, 13.862], [7.386, 9.872, 12.354], [7.226, 1.117, 13.07], [0.44, 3.507, 14.977], [3.481, 5.147, 21.128], [6.79, 4.236, 13.231], [2.068, 7.477, 19.006], [3.577, 2.078, 13.791], [7.686, 7.248, 13.512], [8.214, 0.435, 19.177], [9.799, 6.106, 14.693], [5.341, 5.005, 19.147], [7.338, 5.139, 15.75], [3.042, 1.83, 17.508], [6.345, 7.775, 14.816], [10.1, 4.22, 16.521], [3.324, 9.817, 14.31], [6.298, 2.401, 18.206], [0.169, 8.941, 15.042], [0.134, 3.589, 19.722], [2.482, 0.584, 13.292]]}, "run_times": ["melt and quench of 2 cells with the learned potential PET-MAD, 64 runs (167 atoms): 2,304 to 5,700 s each on 4 vCPUs (AMD EPYC, Intel Xeon).", "r²SCAN relaxation, 128 runs (167 atoms): 124 to 1,288 s each on 16 vCPUs (AMD EPYC, Intel Xeon).", "HSE06 single point, 3 runs (167 atoms): 437 to 602 s each on 16 vCPUs (AMD EPYC)."]}